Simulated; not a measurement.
{"series": "XPS shifts: pairs of H in oxygen vacancies in amorphous In–Ga–Zn oxide (In:Ga:Zn = 1:3:6)", "what_changes": "the site", "about": "These values are gathered from the members' own records, and the series may have further members that aren't given here. A pair of members is compared in the methods that have both. The methods disagree on it if two put it in opposite orders, each by more than any stated margin, and it's otherwise too close to tell if one is within that margin. Signs are counted likewise. A percentage is null where the mean size is within the margin. Agreement between methods doesn't show that they're right.", "quantities": [{"quantity": "the change from the perfect film in the mean initial-state shift of the O within 4 Å of the defect at charge 0, in eV", "methods_and_checks": ["Plane-wave PAW DFT in VASP 6.6.1, with the potentials In_d, Ga_d_GW, Zn, O and H, at 450 eV, in a periodic amorphous cell of about 72 metal atoms, made self-consistent at the one k-point (¼, ¼, ¼). Each run begins with a rough one in PBEsol, which in a charged cell gives a BRMIX warning, as it starts from neutral atoms. Every run is a single point at a structure that r²SCAN relaxed in our DFT code, in a cell that a learned potential had quenched. A defect's structure is a minimum from a search about one site. It needn't be the lowest there, nor its charge the stable one. The cell has one defect for about 100 O, and a uniform background cancels any charge. Its O are matched to the perfect film's by the least movement, which also names any vacant site, and a distance from the defect is from the nearest of that site and its H. r²SCAN and LAK are meta-GGAs, and HSE06 is a screened hybrid. A shift is a core electron's binding energy, as XPS sees it, less its element's mean in the perfect cell. An initial-state shift has no hole, and is that of the depth of r²SCAN's 1s level, for the metals too. A shift with the hole comes from the cost in total energy of taking an electron from one atom's O 1s, In 3d, Ga 2p or Zn 2p shell and out of the cell, while the valence electrons relax, without spin, and the atoms and the other core electrons are held. That cost less the 1s level's depth is set against its mean over eight O, or two atoms of that metal, drawn at random from the perfect cell, and the difference is added to the initial-state shift. A defect's cell is aligned with the perfect one on the levels of the half of the atoms that lie furthest from the defect. The atoms described are any hydroxyl's O, the nearest metal to any H on metal and, where electrons are trapped, the nearby metal or pair of metals whose spheres gain most s electrons in r²SCAN. Beside an H, those must also match the metals that hold the electrons in our DFT code. If that leaves no O or no metal, the most changed one is added, which is that within 4 Å whose 1s level the defect moves most, up or down. In, Ga and Zn count as bonded to O within 2.65, 2.35 and 2.5 Å, and to H within 2.45, 2.2 and 2.25, and H to O within 1.3. An initial-state shift can have the wrong sign beside a defect: in our first 450 or so defects, r²SCAN's hole added 0.4 to 1.0 eV at a hydroxyl, and took 0.3 to 1.0 eV from a metal with trapped electrons, 0.2 ± 0.1 from a hydride's metal and 0.1 ± 0.2 from an O beside a vacancy. Beside a charged defect that was alone, with no free carriers, the shifts would be roughly 0.2 eV higher for each positive charge and lower for each negative one, which can be 100% of them, and that isn't added. The few drawn atoms leave the zero of the shifts with a hole unsure by about 0.04 eV, or 8% of a shift of 0.5 eV. In five defects' cells, a cutoff of 600 eV or four k-points moved r²SCAN's shifts by at most 0.01 eV, or 2% of their mean size. Between gases, such shifts were within about 5% of those of PySCF with all electrons, though each metal had only two or three gases. No larger cell was tried, and no second code has repeated a film. Against hydroxyls' measured O 1s shifts in eight crystalline hydroxides and oxyhydroxides, r²SCAN's were 14% (0.16 eV) off on average, mostly too small, which passes our bar of 25%. LAK's and HSE06's were 12% off. In amorphous InGaZnO₄, ZnGa₂O₄ and ZnAl₂O₄, seven separations of O 1s from a metal's line, less the same in that metal's own oxide, were 92% (0.23 eV) off in r²SCAN, which misses that bar, though the sources themselves scatter by 0.1 to 0.3 eV. The shifts of metal–metal bonds in GaSe and InSe had the right sign and were 33% too small, but are too few for a test. No shift at a vacancy or a hydride was checked."], "members": [{"member": "cell 1, site 139", "r²SCAN": -0.04}, {"member": "cell 2, site 80", "note": "Its form leaves a lasting rearrangement of the film.", "r²SCAN": -0.03}, {"member": "cell 3, site 120", "r²SCAN": 0.0}, {"member": "cell 4, site 70", "r²SCAN": 0.01}, {"member": "cell 5, site 106", "r²SCAN": -0.07}, {"member": "cell 6, site 96", "r²SCAN": 0.0}, {"member": "cell 7, site 91", "r²SCAN": 0.08}, {"member": "cell 8, site 103", "r²SCAN": 0.08}]}, {"quantity": "the change from the perfect film in the number of the cell's O with an initial-state shift of over +0.8 eV at charge 0", "methods_and_checks": ["Plane-wave PAW DFT in VASP 6.6.1, with the potentials In_d, Ga_d_GW, Zn, O and H, at 450 eV, in a periodic amorphous cell of about 72 metal atoms, made self-consistent at the one k-point (¼, ¼, ¼). Each run begins with a rough one in PBEsol, which in a charged cell gives a BRMIX warning, as it starts from neutral atoms. Every run is a single point at a structure that r²SCAN relaxed in our DFT code, in a cell that a learned potential had quenched. A defect's structure is a minimum from a search about one site. It needn't be the lowest there, nor its charge the stable one. The cell has one defect for about 100 O, and a uniform background cancels any charge. Its O are matched to the perfect film's by the least movement, which also names any vacant site, and a distance from the defect is from the nearest of that site and its H. r²SCAN and LAK are meta-GGAs, and HSE06 is a screened hybrid. A shift is a core electron's binding energy, as XPS sees it, less its element's mean in the perfect cell. An initial-state shift has no hole, and is that of the depth of r²SCAN's 1s level, for the metals too. A shift with the hole comes from the cost in total energy of taking an electron from one atom's O 1s, In 3d, Ga 2p or Zn 2p shell and out of the cell, while the valence electrons relax, without spin, and the atoms and the other core electrons are held. That cost less the 1s level's depth is set against its mean over eight O, or two atoms of that metal, drawn at random from the perfect cell, and the difference is added to the initial-state shift. A defect's cell is aligned with the perfect one on the levels of the half of the atoms that lie furthest from the defect. The atoms described are any hydroxyl's O, the nearest metal to any H on metal and, where electrons are trapped, the nearby metal or pair of metals whose spheres gain most s electrons in r²SCAN. Beside an H, those must also match the metals that hold the electrons in our DFT code. If that leaves no O or no metal, the most changed one is added, which is that within 4 Å whose 1s level the defect moves most, up or down. In, Ga and Zn count as bonded to O within 2.65, 2.35 and 2.5 Å, and to H within 2.45, 2.2 and 2.25, and H to O within 1.3. An initial-state shift can have the wrong sign beside a defect: in our first 450 or so defects, r²SCAN's hole added 0.4 to 1.0 eV at a hydroxyl, and took 0.3 to 1.0 eV from a metal with trapped electrons, 0.2 ± 0.1 from a hydride's metal and 0.1 ± 0.2 from an O beside a vacancy. Beside a charged defect that was alone, with no free carriers, the shifts would be roughly 0.2 eV higher for each positive charge and lower for each negative one, which can be 100% of them, and that isn't added. The few drawn atoms leave the zero of the shifts with a hole unsure by about 0.04 eV, or 8% of a shift of 0.5 eV. In five defects' cells, a cutoff of 600 eV or four k-points moved r²SCAN's shifts by at most 0.01 eV, or 2% of their mean size. Between gases, such shifts were within about 5% of those of PySCF with all electrons, though each metal had only two or three gases. No larger cell was tried, and no second code has repeated a film. Against hydroxyls' measured O 1s shifts in eight crystalline hydroxides and oxyhydroxides, r²SCAN's were 14% (0.16 eV) off on average, mostly too small, which passes our bar of 25%. LAK's and HSE06's were 12% off. In amorphous InGaZnO₄, ZnGa₂O₄ and ZnAl₂O₄, seven separations of O 1s from a metal's line, less the same in that metal's own oxide, were 92% (0.23 eV) off in r²SCAN, which misses that bar, though the sources themselves scatter by 0.1 to 0.3 eV. The shifts of metal–metal bonds in GaSe and InSe had the right sign and were 33% too small, but are too few for a test. No shift at a vacancy or a hydride was checked."], "members": [{"member": "cell 1, site 139", "r²SCAN": 0.0}, {"member": "cell 2, site 80", "note": "Its form leaves a lasting rearrangement of the film.", "r²SCAN": 1.0}, {"member": "cell 3, site 120", "r²SCAN": 1.0}, {"member": "cell 4, site 70", "r²SCAN": 0.0}, {"member": "cell 5, site 106", "r²SCAN": -1.0}, {"member": "cell 6, site 96", "r²SCAN": 0.0}, {"member": "cell 7, site 91", "r²SCAN": 0.0}, {"member": "cell 8, site 103", "r²SCAN": 0.0}]}, {"quantity": "the change from the perfect film in the mean initial-state shift of the O other than a hydroxyl's within 4 Å of the defect at charge +2, in eV", "methods_and_checks": ["Plane-wave PAW DFT in VASP 6.6.1, with the potentials In_d, Ga_d_GW, Zn, O and H, at 450 eV, in a periodic amorphous cell of about 72 metal atoms, made self-consistent at the one k-point (¼, ¼, ¼). Each run begins with a rough one in PBEsol, which in a charged cell gives a BRMIX warning, as it starts from neutral atoms. Every run is a single point at a structure that r²SCAN relaxed in our DFT code, in a cell that a learned potential had quenched. A defect's structure is a minimum from a search about one site. It needn't be the lowest there, nor its charge the stable one. The cell has one defect for about 100 O, and a uniform background cancels any charge. Its O are matched to the perfect film's by the least movement, which also names any vacant site, and a distance from the defect is from the nearest of that site and its H. r²SCAN and LAK are meta-GGAs, and HSE06 is a screened hybrid. A shift is a core electron's binding energy, as XPS sees it, less its element's mean in the perfect cell. An initial-state shift has no hole, and is that of the depth of r²SCAN's 1s level, for the metals too. A shift with the hole comes from the cost in total energy of taking an electron from one atom's O 1s, In 3d, Ga 2p or Zn 2p shell and out of the cell, while the valence electrons relax, without spin, and the atoms and the other core electrons are held. That cost less the 1s level's depth is set against its mean over eight O, or two atoms of that metal, drawn at random from the perfect cell, and the difference is added to the initial-state shift. A defect's cell is aligned with the perfect one on the levels of the half of the atoms that lie furthest from the defect. The atoms described are any hydroxyl's O, the nearest metal to any H on metal and, where electrons are trapped, the nearby metal or pair of metals whose spheres gain most s electrons in r²SCAN. Beside an H, those must also match the metals that hold the electrons in our DFT code. If that leaves no O or no metal, the most changed one is added, which is that within 4 Å whose 1s level the defect moves most, up or down. In, Ga and Zn count as bonded to O within 2.65, 2.35 and 2.5 Å, and to H within 2.45, 2.2 and 2.25, and H to O within 1.3. An initial-state shift can have the wrong sign beside a defect: in our first 450 or so defects, r²SCAN's hole added 0.4 to 1.0 eV at a hydroxyl, and took 0.3 to 1.0 eV from a metal with trapped electrons, 0.2 ± 0.1 from a hydride's metal and 0.1 ± 0.2 from an O beside a vacancy. Beside a charged defect that was alone, with no free carriers, the shifts would be roughly 0.2 eV higher for each positive charge and lower for each negative one, which can be 100% of them, and that isn't added. The few drawn atoms leave the zero of the shifts with a hole unsure by about 0.04 eV, or 8% of a shift of 0.5 eV. In five defects' cells, a cutoff of 600 eV or four k-points moved r²SCAN's shifts by at most 0.01 eV, or 2% of their mean size. Between gases, such shifts were within about 5% of those of PySCF with all electrons, though each metal had only two or three gases. No larger cell was tried, and no second code has repeated a film. Against hydroxyls' measured O 1s shifts in eight crystalline hydroxides and oxyhydroxides, r²SCAN's were 14% (0.16 eV) off on average, mostly too small, which passes our bar of 25%. LAK's and HSE06's were 12% off. In amorphous InGaZnO₄, ZnGa₂O₄ and ZnAl₂O₄, seven separations of O 1s from a metal's line, less the same in that metal's own oxide, were 92% (0.23 eV) off in r²SCAN, which misses that bar, though the sources themselves scatter by 0.1 to 0.3 eV. The shifts of metal–metal bonds in GaSe and InSe had the right sign and were 33% too small, but are too few for a test. No shift at a vacancy or a hydride was checked."], "members": [{"member": "cell 1, site 139", "r²SCAN": 0.2}, {"member": "cell 2, site 80", "r²SCAN": 0.16}, {"member": "cell 3, site 120", "note": "Its form relaxes to another structure in HSE06.", "r²SCAN": 0.15}, {"member": "cell 4, site 70", "note": "Its form leaves a lasting rearrangement of the film.", "r²SCAN": 0.2}, {"member": "cell 5, site 106", "r²SCAN": 0.22}, {"member": "cell 6, site 96", "r²SCAN": 0.19}, {"member": "cell 7, site 91", "r²SCAN": 0.23}, {"member": "cell 8, site 103", "r²SCAN": 0.2}]}, {"quantity": "the change from the perfect film in the number of the cell's O other than a hydroxyl's with an initial-state shift of over +0.8 eV at charge +2", "methods_and_checks": ["Plane-wave PAW DFT in VASP 6.6.1, with the potentials In_d, Ga_d_GW, Zn, O and H, at 450 eV, in a periodic amorphous cell of about 72 metal atoms, made self-consistent at the one k-point (¼, ¼, ¼). Each run begins with a rough one in PBEsol, which in a charged cell gives a BRMIX warning, as it starts from neutral atoms. Every run is a single point at a structure that r²SCAN relaxed in our DFT code, in a cell that a learned potential had quenched. A defect's structure is a minimum from a search about one site. It needn't be the lowest there, nor its charge the stable one. The cell has one defect for about 100 O, and a uniform background cancels any charge. Its O are matched to the perfect film's by the least movement, which also names any vacant site, and a distance from the defect is from the nearest of that site and its H. r²SCAN and LAK are meta-GGAs, and HSE06 is a screened hybrid. A shift is a core electron's binding energy, as XPS sees it, less its element's mean in the perfect cell. An initial-state shift has no hole, and is that of the depth of r²SCAN's 1s level, for the metals too. A shift with the hole comes from the cost in total energy of taking an electron from one atom's O 1s, In 3d, Ga 2p or Zn 2p shell and out of the cell, while the valence electrons relax, without spin, and the atoms and the other core electrons are held. That cost less the 1s level's depth is set against its mean over eight O, or two atoms of that metal, drawn at random from the perfect cell, and the difference is added to the initial-state shift. A defect's cell is aligned with the perfect one on the levels of the half of the atoms that lie furthest from the defect. The atoms described are any hydroxyl's O, the nearest metal to any H on metal and, where electrons are trapped, the nearby metal or pair of metals whose spheres gain most s electrons in r²SCAN. Beside an H, those must also match the metals that hold the electrons in our DFT code. If that leaves no O or no metal, the most changed one is added, which is that within 4 Å whose 1s level the defect moves most, up or down. In, Ga and Zn count as bonded to O within 2.65, 2.35 and 2.5 Å, and to H within 2.45, 2.2 and 2.25, and H to O within 1.3. An initial-state shift can have the wrong sign beside a defect: in our first 450 or so defects, r²SCAN's hole added 0.4 to 1.0 eV at a hydroxyl, and took 0.3 to 1.0 eV from a metal with trapped electrons, 0.2 ± 0.1 from a hydride's metal and 0.1 ± 0.2 from an O beside a vacancy. Beside a charged defect that was alone, with no free carriers, the shifts would be roughly 0.2 eV higher for each positive charge and lower for each negative one, which can be 100% of them, and that isn't added. The few drawn atoms leave the zero of the shifts with a hole unsure by about 0.04 eV, or 8% of a shift of 0.5 eV. In five defects' cells, a cutoff of 600 eV or four k-points moved r²SCAN's shifts by at most 0.01 eV, or 2% of their mean size. Between gases, such shifts were within about 5% of those of PySCF with all electrons, though each metal had only two or three gases. No larger cell was tried, and no second code has repeated a film. Against hydroxyls' measured O 1s shifts in eight crystalline hydroxides and oxyhydroxides, r²SCAN's were 14% (0.16 eV) off on average, mostly too small, which passes our bar of 25%. LAK's and HSE06's were 12% off. In amorphous InGaZnO₄, ZnGa₂O₄ and ZnAl₂O₄, seven separations of O 1s from a metal's line, less the same in that metal's own oxide, were 92% (0.23 eV) off in r²SCAN, which misses that bar, though the sources themselves scatter by 0.1 to 0.3 eV. The shifts of metal–metal bonds in GaSe and InSe had the right sign and were 33% too small, but are too few for a test. No shift at a vacancy or a hydride was checked."], "members": [{"member": "cell 1, site 139", "r²SCAN": -1.0}, {"member": "cell 2, site 80", "r²SCAN": 1.0}, {"member": "cell 3, site 120", "note": "Its form relaxes to another structure in HSE06.", "r²SCAN": 1.0}, {"member": "cell 4, site 70", "note": "Its form leaves a lasting rearrangement of the film.", "r²SCAN": 2.0}, {"member": "cell 5, site 106", "r²SCAN": 1.0}, {"member": "cell 6, site 96", "r²SCAN": 0.0}, {"member": "cell 7, site 91", "r²SCAN": 0.0}, {"member": "cell 8, site 103", "r²SCAN": 3.0}]}, {"quantity": "the Ga 2p shift of the nearest metal to an H on metal at charge 0, with the hole, in eV", "methods_and_checks": ["Plane-wave PAW DFT in VASP 6.6.1, with the potentials In_d, Ga_d_GW, Zn, O and H, at 450 eV, in a periodic amorphous cell of about 72 metal atoms, made self-consistent at the one k-point (¼, ¼, ¼). Each run begins with a rough one in PBEsol, which in a charged cell gives a BRMIX warning, as it starts from neutral atoms. Every run is a single point at a structure that r²SCAN relaxed in our DFT code, in a cell that a learned potential had quenched. A defect's structure is a minimum from a search about one site. It needn't be the lowest there, nor its charge the stable one. The cell has one defect for about 100 O, and a uniform background cancels any charge. Its O are matched to the perfect film's by the least movement, which also names any vacant site, and a distance from the defect is from the nearest of that site and its H. r²SCAN and LAK are meta-GGAs, and HSE06 is a screened hybrid. A shift is a core electron's binding energy, as XPS sees it, less its element's mean in the perfect cell. An initial-state shift has no hole, and is that of the depth of r²SCAN's 1s level, for the metals too. A shift with the hole comes from the cost in total energy of taking an electron from one atom's O 1s, In 3d, Ga 2p or Zn 2p shell and out of the cell, while the valence electrons relax, without spin, and the atoms and the other core electrons are held. That cost less the 1s level's depth is set against its mean over eight O, or two atoms of that metal, drawn at random from the perfect cell, and the difference is added to the initial-state shift. A defect's cell is aligned with the perfect one on the levels of the half of the atoms that lie furthest from the defect. The atoms described are any hydroxyl's O, the nearest metal to any H on metal and, where electrons are trapped, the nearby metal or pair of metals whose spheres gain most s electrons in r²SCAN. Beside an H, those must also match the metals that hold the electrons in our DFT code. If that leaves no O or no metal, the most changed one is added, which is that within 4 Å whose 1s level the defect moves most, up or down. In, Ga and Zn count as bonded to O within 2.65, 2.35 and 2.5 Å, and to H within 2.45, 2.2 and 2.25, and H to O within 1.3. An initial-state shift can have the wrong sign beside a defect: in our first 450 or so defects, r²SCAN's hole added 0.4 to 1.0 eV at a hydroxyl, and took 0.3 to 1.0 eV from a metal with trapped electrons, 0.2 ± 0.1 from a hydride's metal and 0.1 ± 0.2 from an O beside a vacancy. Beside a charged defect that was alone, with no free carriers, the shifts would be roughly 0.2 eV higher for each positive charge and lower for each negative one, which can be 100% of them, and that isn't added. The few drawn atoms leave the zero of the shifts with a hole unsure by about 0.04 eV, or 8% of a shift of 0.5 eV. In five defects' cells, a cutoff of 600 eV or four k-points moved r²SCAN's shifts by at most 0.01 eV, or 2% of their mean size. Between gases, such shifts were within about 5% of those of PySCF with all electrons, though each metal had only two or three gases. No larger cell was tried, and no second code has repeated a film. Against hydroxyls' measured O 1s shifts in eight crystalline hydroxides and oxyhydroxides, r²SCAN's were 14% (0.16 eV) off on average, mostly too small, which passes our bar of 25%. LAK's and HSE06's were 12% off. In amorphous InGaZnO₄, ZnGa₂O₄ and ZnAl₂O₄, seven separations of O 1s from a metal's line, less the same in that metal's own oxide, were 92% (0.23 eV) off in r²SCAN, which misses that bar, though the sources themselves scatter by 0.1 to 0.3 eV. The shifts of metal–metal bonds in GaSe and InSe had the right sign and were 33% too small, but are too few for a test. No shift at a vacancy or a hydride was checked."], "members": [{"member": "cell 1, site 139, Ga 9 (3 O and 1 H)", "r²SCAN": -0.25, "LAK": -0.25, "HSE06": -0.29}, {"member": "cell 2, site 80, Ga 7 (3 O and 1 H)", "note": "Its form leaves a lasting rearrangement of the film.", "r²SCAN": 0.02, "LAK": 0.01, "HSE06": 0.03}, {"member": "cell 3, site 120, Ga 8 (3 O and 1 H)", "r²SCAN": 0.51, "LAK": 0.55, "HSE06": 0.52}, {"member": "cell 4, site 70, Ga 22 (3 O and 1 H)", "r²SCAN": 0.11, "LAK": 0.09, "HSE06": 0.14}, {"member": "cell 5, site 106, Ga 24 (3 O and 1 H)", "r²SCAN": 0.09, "LAK": 0.09, "HSE06": 0.08}, {"member": "cell 8, site 103, Ga 16 (3 O and 1 H)", "r²SCAN": 0.12, "LAK": 0.08, "HSE06": 0.14}, {"member": "cell 8, site 103, Ga 26 (3 O and 1 H)", "r²SCAN": 0.47, "LAK": 0.45, "HSE06": 0.48}], "agreement": {"margin": 0.05, "all methods": {"on_each_member's_sign": {"agree": 6, "disagree": 0, "too_close_to_tell": 1}, "on_each_pair's_order": {"agree": 16, "disagree": 0, "too_close_to_tell": 5}}, "LAK against r²SCAN": {"on_each_member's_sign": {"agree": 6, "disagree": 0, "too_close_to_tell": 1}, "on_each_pair's_order": {"agree": 17, "disagree": 0, "too_close_to_tell": 4}, "mean_difference": -0.00714, "mean_absolute_difference_as_percent_of_the_mean_size": 8.3, "mean_absolute_difference_in_changes_between_members_as_percent_of_their_mean_size": 9.3}, "HSE06 against r²SCAN": {"on_each_member's_sign": {"agree": 6, "disagree": 0, "too_close_to_tell": 1}, "on_each_pair's_order": {"agree": 16, "disagree": 0, "too_close_to_tell": 5}, "mean_difference": 0.00429, "mean_absolute_difference_as_percent_of_the_mean_size": 8.3, "mean_absolute_difference_in_changes_between_members_as_percent_of_their_mean_size": 8.4}}}, {"quantity": "the Ga 2p shift of the nearest metal to an H on metal at charge +2, with the hole, in eV", "methods_and_checks": ["Plane-wave PAW DFT in VASP 6.6.1, with the potentials In_d, Ga_d_GW, Zn, O and H, at 450 eV, in a periodic amorphous cell of about 72 metal atoms, made self-consistent at the one k-point (¼, ¼, ¼). Each run begins with a rough one in PBEsol, which in a charged cell gives a BRMIX warning, as it starts from neutral atoms. Every run is a single point at a structure that r²SCAN relaxed in our DFT code, in a cell that a learned potential had quenched. A defect's structure is a minimum from a search about one site. It needn't be the lowest there, nor its charge the stable one. The cell has one defect for about 100 O, and a uniform background cancels any charge. Its O are matched to the perfect film's by the least movement, which also names any vacant site, and a distance from the defect is from the nearest of that site and its H. r²SCAN and LAK are meta-GGAs, and HSE06 is a screened hybrid. A shift is a core electron's binding energy, as XPS sees it, less its element's mean in the perfect cell. An initial-state shift has no hole, and is that of the depth of r²SCAN's 1s level, for the metals too. A shift with the hole comes from the cost in total energy of taking an electron from one atom's O 1s, In 3d, Ga 2p or Zn 2p shell and out of the cell, while the valence electrons relax, without spin, and the atoms and the other core electrons are held. That cost less the 1s level's depth is set against its mean over eight O, or two atoms of that metal, drawn at random from the perfect cell, and the difference is added to the initial-state shift. A defect's cell is aligned with the perfect one on the levels of the half of the atoms that lie furthest from the defect. The atoms described are any hydroxyl's O, the nearest metal to any H on metal and, where electrons are trapped, the nearby metal or pair of metals whose spheres gain most s electrons in r²SCAN. Beside an H, those must also match the metals that hold the electrons in our DFT code. If that leaves no O or no metal, the most changed one is added, which is that within 4 Å whose 1s level the defect moves most, up or down. In, Ga and Zn count as bonded to O within 2.65, 2.35 and 2.5 Å, and to H within 2.45, 2.2 and 2.25, and H to O within 1.3. An initial-state shift can have the wrong sign beside a defect: in our first 450 or so defects, r²SCAN's hole added 0.4 to 1.0 eV at a hydroxyl, and took 0.3 to 1.0 eV from a metal with trapped electrons, 0.2 ± 0.1 from a hydride's metal and 0.1 ± 0.2 from an O beside a vacancy. Beside a charged defect that was alone, with no free carriers, the shifts would be roughly 0.2 eV higher for each positive charge and lower for each negative one, which can be 100% of them, and that isn't added. The few drawn atoms leave the zero of the shifts with a hole unsure by about 0.04 eV, or 8% of a shift of 0.5 eV. In five defects' cells, a cutoff of 600 eV or four k-points moved r²SCAN's shifts by at most 0.01 eV, or 2% of their mean size. Between gases, such shifts were within about 5% of those of PySCF with all electrons, though each metal had only two or three gases. No larger cell was tried, and no second code has repeated a film. Against hydroxyls' measured O 1s shifts in eight crystalline hydroxides and oxyhydroxides, r²SCAN's were 14% (0.16 eV) off on average, mostly too small, which passes our bar of 25%. LAK's and HSE06's were 12% off. In amorphous InGaZnO₄, ZnGa₂O₄ and ZnAl₂O₄, seven separations of O 1s from a metal's line, less the same in that metal's own oxide, were 92% (0.23 eV) off in r²SCAN, which misses that bar, though the sources themselves scatter by 0.1 to 0.3 eV. The shifts of metal–metal bonds in GaSe and InSe had the right sign and were 33% too small, but are too few for a test. No shift at a vacancy or a hydride was checked."], "members": [{"member": "cell 1, site 139, Ga 9 (3 O and 1 H)", "r²SCAN": 0.13, "LAK": 0.13, "HSE06": 0.1}, {"member": "cell 2, site 80, Ga 7 (3 O and 1 H)", "r²SCAN": 0.41, "LAK": 0.43, "HSE06": 0.44}, {"member": "cell 3, site 120, Ga 8 (3 O and 1 H)", "note": "Its form relaxes to another structure in HSE06.", "r²SCAN": 0.39, "LAK": 0.43, "HSE06": 0.42}, {"member": "cell 4, site 70, Ga 22 (3 O and 1 H)", "note": "Its form leaves a lasting rearrangement of the film.", "r²SCAN": 0.67, "LAK": 0.65, "HSE06": 0.73}, {"member": "cell 5, site 106, Ga 24 (3 O and 1 H)", "r²SCAN": 0.6, "LAK": 0.62, "HSE06": 0.61}, {"member": "cell 8, site 103, Ga 16 (3 O and 1 H)", "r²SCAN": 0.23, "LAK": 0.18, "HSE06": 0.25}], "agreement": {"margin": 0.05, "all methods": {"on_each_member's_sign": {"agree": 6, "disagree": 0}, "on_each_pair's_order": {"agree": 12, "disagree": 0, "too_close_to_tell": 3}}, "LAK against r²SCAN": {"on_each_member's_sign": {"agree": 6, "disagree": 0}, "on_each_pair's_order": {"agree": 12, "disagree": 0, "too_close_to_tell": 3}, "mean_difference": 0.00167, "mean_absolute_difference_as_percent_of_the_mean_size": 6.2, "mean_absolute_difference_in_changes_between_members_as_percent_of_their_mean_size": 15.4}, "HSE06 against r²SCAN": {"on_each_member's_sign": {"agree": 6, "disagree": 0}, "on_each_pair's_order": {"agree": 14, "disagree": 0, "too_close_to_tell": 1}, "mean_difference": 0.02, "mean_absolute_difference_as_percent_of_the_mean_size": 7.4, "mean_absolute_difference_in_changes_between_members_as_percent_of_their_mean_size": 13.6}}}, {"quantity": "the O 1s shift of the most changed O within 4 Å at charge 0, with the hole, in eV", "methods_and_checks": ["Plane-wave PAW DFT in VASP 6.6.1, with the potentials In_d, Ga_d_GW, Zn, O and H, at 450 eV, in a periodic amorphous cell of about 72 metal atoms, made self-consistent at the one k-point (¼, ¼, ¼). Each run begins with a rough one in PBEsol, which in a charged cell gives a BRMIX warning, as it starts from neutral atoms. Every run is a single point at a structure that r²SCAN relaxed in our DFT code, in a cell that a learned potential had quenched. A defect's structure is a minimum from a search about one site. It needn't be the lowest there, nor its charge the stable one. The cell has one defect for about 100 O, and a uniform background cancels any charge. Its O are matched to the perfect film's by the least movement, which also names any vacant site, and a distance from the defect is from the nearest of that site and its H. r²SCAN and LAK are meta-GGAs, and HSE06 is a screened hybrid. A shift is a core electron's binding energy, as XPS sees it, less its element's mean in the perfect cell. An initial-state shift has no hole, and is that of the depth of r²SCAN's 1s level, for the metals too. A shift with the hole comes from the cost in total energy of taking an electron from one atom's O 1s, In 3d, Ga 2p or Zn 2p shell and out of the cell, while the valence electrons relax, without spin, and the atoms and the other core electrons are held. That cost less the 1s level's depth is set against its mean over eight O, or two atoms of that metal, drawn at random from the perfect cell, and the difference is added to the initial-state shift. A defect's cell is aligned with the perfect one on the levels of the half of the atoms that lie furthest from the defect. The atoms described are any hydroxyl's O, the nearest metal to any H on metal and, where electrons are trapped, the nearby metal or pair of metals whose spheres gain most s electrons in r²SCAN. Beside an H, those must also match the metals that hold the electrons in our DFT code. If that leaves no O or no metal, the most changed one is added, which is that within 4 Å whose 1s level the defect moves most, up or down. In, Ga and Zn count as bonded to O within 2.65, 2.35 and 2.5 Å, and to H within 2.45, 2.2 and 2.25, and H to O within 1.3. An initial-state shift can have the wrong sign beside a defect: in our first 450 or so defects, r²SCAN's hole added 0.4 to 1.0 eV at a hydroxyl, and took 0.3 to 1.0 eV from a metal with trapped electrons, 0.2 ± 0.1 from a hydride's metal and 0.1 ± 0.2 from an O beside a vacancy. Beside a charged defect that was alone, with no free carriers, the shifts would be roughly 0.2 eV higher for each positive charge and lower for each negative one, which can be 100% of them, and that isn't added. The few drawn atoms leave the zero of the shifts with a hole unsure by about 0.04 eV, or 8% of a shift of 0.5 eV. In five defects' cells, a cutoff of 600 eV or four k-points moved r²SCAN's shifts by at most 0.01 eV, or 2% of their mean size. Between gases, such shifts were within about 5% of those of PySCF with all electrons, though each metal had only two or three gases. No larger cell was tried, and no second code has repeated a film. Against hydroxyls' measured O 1s shifts in eight crystalline hydroxides and oxyhydroxides, r²SCAN's were 14% (0.16 eV) off on average, mostly too small, which passes our bar of 25%. LAK's and HSE06's were 12% off. In amorphous InGaZnO₄, ZnGa₂O₄ and ZnAl₂O₄, seven separations of O 1s from a metal's line, less the same in that metal's own oxide, were 92% (0.23 eV) off in r²SCAN, which misses that bar, though the sources themselves scatter by 0.1 to 0.3 eV. The shifts of metal–metal bonds in GaSe and InSe had the right sign and were 33% too small, but are too few for a test. No shift at a vacancy or a hydride was checked."], "members": [{"member": "cell 1, site 139, O 142 (Ga2Zn)", "r²SCAN": 0.26, "LAK": 0.29, "HSE06": 0.27}, {"member": "cell 2, site 80, O 77 (Zn4)", "note": "Its form leaves a lasting rearrangement of the film.", "r²SCAN": -0.05, "LAK": -0.05, "HSE06": -0.07}, {"member": "cell 3, site 120, O 130 (Ga2Zn2)", "r²SCAN": 0.64, "LAK": 0.65, "HSE06": 0.67}, {"member": "cell 4, site 70, O 116 (Zn4)", "r²SCAN": -0.58, "LAK": -0.62, "HSE06": -0.62}, {"member": "cell 5, site 106, O 111 (Ga2Zn)", "r²SCAN": 0.37, "LAK": 0.39, "HSE06": 0.37}, {"member": "cell 6, site 96, O 106 (InGaZn2)", "r²SCAN": -0.36, "LAK": -0.36, "HSE06": -0.37}, {"member": "cell 7, site 91, O 109 (InGaZn)", "r²SCAN": 0.46, "LAK": 0.48, "HSE06": 0.52}, {"member": "cell 8, site 103, O 115 (Ga2Zn)", "r²SCAN": 0.26, "LAK": 0.27, "HSE06": 0.29}], "agreement": {"margin": 0.05, "all methods": {"on_each_member's_sign": {"agree": 7, "disagree": 0, "too_close_to_tell": 1}, "on_each_pair's_order": {"agree": 27, "disagree": 0, "too_close_to_tell": 1}}, "LAK against r²SCAN": {"on_each_member's_sign": {"agree": 7, "disagree": 0, "too_close_to_tell": 1}, "on_each_pair's_order": {"agree": 27, "disagree": 0, "too_close_to_tell": 1}, "mean_difference": 0.00625, "mean_absolute_difference_as_percent_of_the_mean_size": 4.4, "mean_absolute_difference_in_changes_between_members_as_percent_of_their_mean_size": 4.7}, "HSE06 against r²SCAN": {"on_each_member's_sign": {"agree": 7, "disagree": 0, "too_close_to_tell": 1}, "on_each_pair's_order": {"agree": 27, "disagree": 0, "too_close_to_tell": 1}, "mean_difference": 0.0075, "mean_absolute_difference_as_percent_of_the_mean_size": 6.7, "mean_absolute_difference_in_changes_between_members_as_percent_of_their_mean_size": 7.8}}}, {"quantity": "the O 1s shift of a hydroxyl's O at charge +2, with the hole, in eV", "methods_and_checks": ["Plane-wave PAW DFT in VASP 6.6.1, with the potentials In_d, Ga_d_GW, Zn, O and H, at 450 eV, in a periodic amorphous cell of about 72 metal atoms, made self-consistent at the one k-point (¼, ¼, ¼). Each run begins with a rough one in PBEsol, which in a charged cell gives a BRMIX warning, as it starts from neutral atoms. Every run is a single point at a structure that r²SCAN relaxed in our DFT code, in a cell that a learned potential had quenched. A defect's structure is a minimum from a search about one site. It needn't be the lowest there, nor its charge the stable one. The cell has one defect for about 100 O, and a uniform background cancels any charge. Its O are matched to the perfect film's by the least movement, which also names any vacant site, and a distance from the defect is from the nearest of that site and its H. r²SCAN and LAK are meta-GGAs, and HSE06 is a screened hybrid. A shift is a core electron's binding energy, as XPS sees it, less its element's mean in the perfect cell. An initial-state shift has no hole, and is that of the depth of r²SCAN's 1s level, for the metals too. A shift with the hole comes from the cost in total energy of taking an electron from one atom's O 1s, In 3d, Ga 2p or Zn 2p shell and out of the cell, while the valence electrons relax, without spin, and the atoms and the other core electrons are held. That cost less the 1s level's depth is set against its mean over eight O, or two atoms of that metal, drawn at random from the perfect cell, and the difference is added to the initial-state shift. A defect's cell is aligned with the perfect one on the levels of the half of the atoms that lie furthest from the defect. The atoms described are any hydroxyl's O, the nearest metal to any H on metal and, where electrons are trapped, the nearby metal or pair of metals whose spheres gain most s electrons in r²SCAN. Beside an H, those must also match the metals that hold the electrons in our DFT code. If that leaves no O or no metal, the most changed one is added, which is that within 4 Å whose 1s level the defect moves most, up or down. In, Ga and Zn count as bonded to O within 2.65, 2.35 and 2.5 Å, and to H within 2.45, 2.2 and 2.25, and H to O within 1.3. An initial-state shift can have the wrong sign beside a defect: in our first 450 or so defects, r²SCAN's hole added 0.4 to 1.0 eV at a hydroxyl, and took 0.3 to 1.0 eV from a metal with trapped electrons, 0.2 ± 0.1 from a hydride's metal and 0.1 ± 0.2 from an O beside a vacancy. Beside a charged defect that was alone, with no free carriers, the shifts would be roughly 0.2 eV higher for each positive charge and lower for each negative one, which can be 100% of them, and that isn't added. The few drawn atoms leave the zero of the shifts with a hole unsure by about 0.04 eV, or 8% of a shift of 0.5 eV. In five defects' cells, a cutoff of 600 eV or four k-points moved r²SCAN's shifts by at most 0.01 eV, or 2% of their mean size. Between gases, such shifts were within about 5% of those of PySCF with all electrons, though each metal had only two or three gases. No larger cell was tried, and no second code has repeated a film. Against hydroxyls' measured O 1s shifts in eight crystalline hydroxides and oxyhydroxides, r²SCAN's were 14% (0.16 eV) off on average, mostly too small, which passes our bar of 25%. LAK's and HSE06's were 12% off. In amorphous InGaZnO₄, ZnGa₂O₄ and ZnAl₂O₄, seven separations of O 1s from a metal's line, less the same in that metal's own oxide, were 92% (0.23 eV) off in r²SCAN, which misses that bar, though the sources themselves scatter by 0.1 to 0.3 eV. The shifts of metal–metal bonds in GaSe and InSe had the right sign and were 33% too small, but are too few for a test. No shift at a vacancy or a hydride was checked."], "members": [{"member": "cell 1, site 139, O 87 (InGaZn)", "r²SCAN": 1.44, "LAK": 1.56, "HSE06": 1.48}, {"member": "cell 2, site 80, O 77 (Zn2)", "r²SCAN": 1.0, "LAK": 1.14, "HSE06": 1.0}, {"member": "cell 3, site 120, O 94 (InZn)", "note": "Its form relaxes to another structure in HSE06.", "r²SCAN": 1.16, "LAK": 1.32, "HSE06": 1.18}, {"member": "cell 4, site 70, O 108 (Ga2)", "note": "Its form leaves a lasting rearrangement of the film.", "r²SCAN": 1.89, "LAK": 2.03, "HSE06": 1.96}, {"member": "cell 5, site 106, O 114 (GaZn2)", "r²SCAN": 2.09, "LAK": 2.22, "HSE06": 2.12}, {"member": "cell 6, site 96, O 101 (In2Zn)", "r²SCAN": 1.13, "LAK": 1.25, "HSE06": 1.17}, {"member": "cell 7, site 91, O 83 (GaZn2)", "r²SCAN": 2.02, "LAK": 2.14, "HSE06": 2.1}, {"member": "cell 8, site 103, O 108 (InZn2)", "r²SCAN": 1.57, "LAK": 1.73, "HSE06": 1.61}], "agreement": {"margin": 0.05, "all methods": {"on_each_member's_sign": {"agree": 8, "disagree": 0}, "on_each_pair's_order": {"agree": 26, "disagree": 0, "too_close_to_tell": 2}}, "LAK against r²SCAN": {"on_each_member's_sign": {"agree": 8, "disagree": 0}, "on_each_pair's_order": {"agree": 27, "disagree": 0, "too_close_to_tell": 1}, "mean_difference": 0.136, "mean_absolute_difference_as_percent_of_the_mean_size": 8.9, "mean_absolute_difference_in_changes_between_members_as_percent_of_their_mean_size": 3.8}, "HSE06 against r²SCAN": {"on_each_member's_sign": {"agree": 8, "disagree": 0}, "on_each_pair's_order": {"agree": 26, "disagree": 0, "too_close_to_tell": 2}, "mean_difference": 0.04, "mean_absolute_difference_as_percent_of_the_mean_size": 2.6, "mean_absolute_difference_in_changes_between_members_as_percent_of_their_mean_size": 5.8}}}, {"quantity": "the Zn 2p shift of the nearest metal to an H on metal at charge 0, with the hole, in eV", "methods_and_checks": ["Plane-wave PAW DFT in VASP 6.6.1, with the potentials In_d, Ga_d_GW, Zn, O and H, at 450 eV, in a periodic amorphous cell of about 72 metal atoms, made self-consistent at the one k-point (¼, ¼, ¼). Each run begins with a rough one in PBEsol, which in a charged cell gives a BRMIX warning, as it starts from neutral atoms. Every run is a single point at a structure that r²SCAN relaxed in our DFT code, in a cell that a learned potential had quenched. A defect's structure is a minimum from a search about one site. It needn't be the lowest there, nor its charge the stable one. The cell has one defect for about 100 O, and a uniform background cancels any charge. Its O are matched to the perfect film's by the least movement, which also names any vacant site, and a distance from the defect is from the nearest of that site and its H. r²SCAN and LAK are meta-GGAs, and HSE06 is a screened hybrid. A shift is a core electron's binding energy, as XPS sees it, less its element's mean in the perfect cell. An initial-state shift has no hole, and is that of the depth of r²SCAN's 1s level, for the metals too. A shift with the hole comes from the cost in total energy of taking an electron from one atom's O 1s, In 3d, Ga 2p or Zn 2p shell and out of the cell, while the valence electrons relax, without spin, and the atoms and the other core electrons are held. That cost less the 1s level's depth is set against its mean over eight O, or two atoms of that metal, drawn at random from the perfect cell, and the difference is added to the initial-state shift. A defect's cell is aligned with the perfect one on the levels of the half of the atoms that lie furthest from the defect. The atoms described are any hydroxyl's O, the nearest metal to any H on metal and, where electrons are trapped, the nearby metal or pair of metals whose spheres gain most s electrons in r²SCAN. Beside an H, those must also match the metals that hold the electrons in our DFT code. If that leaves no O or no metal, the most changed one is added, which is that within 4 Å whose 1s level the defect moves most, up or down. In, Ga and Zn count as bonded to O within 2.65, 2.35 and 2.5 Å, and to H within 2.45, 2.2 and 2.25, and H to O within 1.3. An initial-state shift can have the wrong sign beside a defect: in our first 450 or so defects, r²SCAN's hole added 0.4 to 1.0 eV at a hydroxyl, and took 0.3 to 1.0 eV from a metal with trapped electrons, 0.2 ± 0.1 from a hydride's metal and 0.1 ± 0.2 from an O beside a vacancy. Beside a charged defect that was alone, with no free carriers, the shifts would be roughly 0.2 eV higher for each positive charge and lower for each negative one, which can be 100% of them, and that isn't added. The few drawn atoms leave the zero of the shifts with a hole unsure by about 0.04 eV, or 8% of a shift of 0.5 eV. In five defects' cells, a cutoff of 600 eV or four k-points moved r²SCAN's shifts by at most 0.01 eV, or 2% of their mean size. Between gases, such shifts were within about 5% of those of PySCF with all electrons, though each metal had only two or three gases. No larger cell was tried, and no second code has repeated a film. Against hydroxyls' measured O 1s shifts in eight crystalline hydroxides and oxyhydroxides, r²SCAN's were 14% (0.16 eV) off on average, mostly too small, which passes our bar of 25%. LAK's and HSE06's were 12% off. In amorphous InGaZnO₄, ZnGa₂O₄ and ZnAl₂O₄, seven separations of O 1s from a metal's line, less the same in that metal's own oxide, were 92% (0.23 eV) off in r²SCAN, which misses that bar, though the sources themselves scatter by 0.1 to 0.3 eV. The shifts of metal–metal bonds in GaSe and InSe had the right sign and were 33% too small, but are too few for a test. No shift at a vacancy or a hydride was checked."], "members": [{"member": "cell 1, site 139, Zn 51 (3 O and 1 H)", "r²SCAN": 0.24, "LAK": 0.16, "HSE06": 0.23}, {"member": "cell 3, site 120, Zn 52 (3 O and 1 H)", "r²SCAN": 0.76, "LAK": 0.76, "HSE06": 0.76}, {"member": "cell 4, site 70, Zn 61 (3 O and 1 H)", "r²SCAN": 0.87, "LAK": 0.88, "HSE06": 0.88}, {"member": "cell 5, site 106, Zn 29 (3 O and 1 H)", "r²SCAN": 0.58, "LAK": 0.62, "HSE06": 0.55}, {"member": "cell 6, site 96, Zn 60 (4 O and 1 H)", "r²SCAN": 0.33, "LAK": 0.35, "HSE06": 0.31}, {"member": "cell 7, site 91, Zn 45 (3 O and 1 H)", "r²SCAN": 0.16, "LAK": 0.12, "HSE06": 0.13}, {"member": "cell 7, site 91, Zn 63 (3 O and 1 H)", "r²SCAN": 0.25, "LAK": 0.22, "HSE06": 0.21}], "agreement": {"margin": 0.05, "all methods": {"on_each_member's_sign": {"agree": 7, "disagree": 0}, "on_each_pair's_order": {"agree": 19, "disagree": 0, "too_close_to_tell": 2}}, "LAK against r²SCAN": {"on_each_member's_sign": {"agree": 7, "disagree": 0}, "on_each_pair's_order": {"agree": 19, "disagree": 0, "too_close_to_tell": 2}, "mean_difference": -0.0114, "mean_absolute_difference_as_percent_of_the_mean_size": 6.9, "mean_absolute_difference_in_changes_between_members_as_percent_of_their_mean_size": 14.9}, "HSE06 against r²SCAN": {"on_each_member's_sign": {"agree": 7, "disagree": 0}, "on_each_pair's_order": {"agree": 20, "disagree": 0, "too_close_to_tell": 1}, "mean_difference": -0.0171, "mean_absolute_difference_as_percent_of_the_mean_size": 4.4, "mean_absolute_difference_in_changes_between_members_as_percent_of_their_mean_size": 6.6}}}, {"quantity": "the In 3d shift of the nearest metal to an H on metal at charge 0, with the hole, in eV", "methods_and_checks": ["Plane-wave PAW DFT in VASP 6.6.1, with the potentials In_d, Ga_d_GW, Zn, O and H, at 450 eV, in a periodic amorphous cell of about 72 metal atoms, made self-consistent at the one k-point (¼, ¼, ¼). Each run begins with a rough one in PBEsol, which in a charged cell gives a BRMIX warning, as it starts from neutral atoms. Every run is a single point at a structure that r²SCAN relaxed in our DFT code, in a cell that a learned potential had quenched. A defect's structure is a minimum from a search about one site. It needn't be the lowest there, nor its charge the stable one. The cell has one defect for about 100 O, and a uniform background cancels any charge. Its O are matched to the perfect film's by the least movement, which also names any vacant site, and a distance from the defect is from the nearest of that site and its H. r²SCAN and LAK are meta-GGAs, and HSE06 is a screened hybrid. A shift is a core electron's binding energy, as XPS sees it, less its element's mean in the perfect cell. An initial-state shift has no hole, and is that of the depth of r²SCAN's 1s level, for the metals too. A shift with the hole comes from the cost in total energy of taking an electron from one atom's O 1s, In 3d, Ga 2p or Zn 2p shell and out of the cell, while the valence electrons relax, without spin, and the atoms and the other core electrons are held. That cost less the 1s level's depth is set against its mean over eight O, or two atoms of that metal, drawn at random from the perfect cell, and the difference is added to the initial-state shift. A defect's cell is aligned with the perfect one on the levels of the half of the atoms that lie furthest from the defect. The atoms described are any hydroxyl's O, the nearest metal to any H on metal and, where electrons are trapped, the nearby metal or pair of metals whose spheres gain most s electrons in r²SCAN. Beside an H, those must also match the metals that hold the electrons in our DFT code. If that leaves no O or no metal, the most changed one is added, which is that within 4 Å whose 1s level the defect moves most, up or down. In, Ga and Zn count as bonded to O within 2.65, 2.35 and 2.5 Å, and to H within 2.45, 2.2 and 2.25, and H to O within 1.3. An initial-state shift can have the wrong sign beside a defect: in our first 450 or so defects, r²SCAN's hole added 0.4 to 1.0 eV at a hydroxyl, and took 0.3 to 1.0 eV from a metal with trapped electrons, 0.2 ± 0.1 from a hydride's metal and 0.1 ± 0.2 from an O beside a vacancy. Beside a charged defect that was alone, with no free carriers, the shifts would be roughly 0.2 eV higher for each positive charge and lower for each negative one, which can be 100% of them, and that isn't added. The few drawn atoms leave the zero of the shifts with a hole unsure by about 0.04 eV, or 8% of a shift of 0.5 eV. In five defects' cells, a cutoff of 600 eV or four k-points moved r²SCAN's shifts by at most 0.01 eV, or 2% of their mean size. Between gases, such shifts were within about 5% of those of PySCF with all electrons, though each metal had only two or three gases. No larger cell was tried, and no second code has repeated a film. Against hydroxyls' measured O 1s shifts in eight crystalline hydroxides and oxyhydroxides, r²SCAN's were 14% (0.16 eV) off on average, mostly too small, which passes our bar of 25%. LAK's and HSE06's were 12% off. In amorphous InGaZnO₄, ZnGa₂O₄ and ZnAl₂O₄, seven separations of O 1s from a metal's line, less the same in that metal's own oxide, were 92% (0.23 eV) off in r²SCAN, which misses that bar, though the sources themselves scatter by 0.1 to 0.3 eV. The shifts of metal–metal bonds in GaSe and InSe had the right sign and were 33% too small, but are too few for a test. No shift at a vacancy or a hydride was checked."], "members": [{"member": "cell 2, site 80, In 2 (4 O and 1 H)", "note": "Its form leaves a lasting rearrangement of the film.", "r²SCAN": 0.13, "LAK": 0.13, "HSE06": 0.13}, {"member": "cell 6, site 96, In 6 (4 O and 1 H)", "r²SCAN": 0.39, "LAK": 0.39, "HSE06": 0.42}], "agreement": {"margin": 0.05, "all methods": {"on_each_member's_sign": {"agree": 2, "disagree": 0}, "on_each_pair's_order": {"agree": 1, "disagree": 0}}, "LAK against r²SCAN": {"on_each_member's_sign": {"agree": 2, "disagree": 0}, "on_each_pair's_order": {"agree": 1, "disagree": 0}, "mean_difference": 0.0, "mean_absolute_difference_as_percent_of_the_mean_size": 0.0, "mean_absolute_difference_in_changes_between_members_as_percent_of_their_mean_size": 0.0}, "HSE06 against r²SCAN": {"on_each_member's_sign": {"agree": 2, "disagree": 0}, "on_each_pair's_order": {"agree": 1, "disagree": 0}, "mean_difference": 0.015, "mean_absolute_difference_as_percent_of_the_mean_size": 5.8, "mean_absolute_difference_in_changes_between_members_as_percent_of_their_mean_size": 11.5}}}]}